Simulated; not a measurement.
{"formula": "P2N6H10S", "space_group": "P2_1/c", "property": "refractive index and optical absorption", "method": {"name": "r²SCAN+rVV10 by independent particles, moved to HSE06's gap, without excitons, local fields, phonons or spin–orbit coupling", "program": "dft", "known_error": "In our tests on three crystals of molecules or rare-gas atoms the refractive index was 6 to 9% too high, partly because their relaxed cells are denser than the measured ones."}, "notes": ["The onsets rest on HSE06's gap, which is too narrow in such crystals, and leave out excitons, which lower a real edge and so take back much of that error, or reverse it. In our two tests, that gap lay 0.3 and 0.4 eV above the measured edge of absorption.", "The remaining notes are on the crystal's structure and ground state.", "In a crystal of molecules, the gap in r²SCAN+rVV10 was typically 35 to 45% narrower than by G₀W₀ in our tests."], "structure": {"cell": {"a": 9.954, "b": 7.555, "c": 9.862, "beta": 107.38}, "sites": [["P", "4e", 0.1345, 0.0851, 0.2152], ["P", "4e", 0.3074, 0.6985, 0.6583], ["N", "4e", 0.0125, 0.5631, 0.2424], ["N", "4e", 0.0803, 0.2203, 0.0761], ["N", "4e", 0.1689, 0.6159, 0.6813], ["N", "4e", 0.2995, 0.5895, 0.1267], ["N", "4e", 0.339, 0.6026, 0.523], ["N", "4e", 0.4389, 0.6881, 0.8076], ["H", "4e", -0.0053, 0.1758, -0.0031], ["H", "4e", 0.0186, 0.0389, 0.6769], ["H", "4e", 0.0581, 0.6766, 0.2208], ["H", "4e", 0.1569, 0.242, 0.5329], ["H", "4e", 0.2691, 0.542, 0.0261], ["H", "4e", 0.263, 0.5242, 0.4601], ["H", "4e", 0.2971, 0.4998, 0.2027], ["H", "4e", 0.3993, 0.6631, 0.4693], ["H", "4e", 0.4516, 0.5649, 0.8517], ["H", "4e", 0.4687, 0.2347, 0.7032], ["S", "4e", 0.2975, 0.2078, 0.3538]], "relaxed_in": "r²SCAN+rVV10", "starting_structure": "a calculated one from the Materials Project"}, "values": {"refractive_index_at_long_wavelengths": 1.75, "electronic_permittivity": 3.06, "refractive_index_at_589_nm": 1.77, "refractive_index_at_589_nm_by_polarisation": {"at 14° from c": 1.75, "along b": 1.79, "at 31° from a": 1.79}, "birefringence_at_long_wavelengths": 0.038, "birefringence_at_589_nm": 0.041, "abbe_number": 44, "onset_of_direct_absorption_at_1_per_μm_eV": 6.11, "onset_above_band_gap_eV": 0.46, "onset_of_direct_absorption_at_10_per_μm_eV": 6.66, "direct_absorption_at_589_nm_per_μm": 0, "efficiency_of_an_ideal_solar_cell_0.5_μm_thick_by_direct_absorption_percent": 0.0}, "ground_state": {"method": "r²SCAN+rVV10", "program": "dft", "energy_above_hull_meV_per_atom": 0, "magnetic_order": "none"}, "notes_on_the_results": {"notes": ["Every transition is moved up by 0.90 eV, which makes the least direct gap 5.65 eV, as in HSE06. That is also its band gap.", "The transition across r²SCAN+rVV10's least direct gap, at Γ, is forbidden or nearly so: its Kane energy 2|p|²/m is under 0.01 eV. The first transition at that point whose mean Kane energy is 1 eV or more lies 0.54 eV higher.", "Direct absorption that is under 1 per μm, but can still matter in a thick piece, begins at the least direct gap of 5.65 eV.", "Some polarisation reaches 1 per μm at 5.90 eV, and at 6.54 eV all of them do, a spread of 0.64 eV. The first polarisation lies at 13° from a and the last at 51° from c, 70° apart.", "Up to 13 eV, the mean ε₂, smoothed by 0.1 eV, has peaks of 4.1 at 8.7 eV and 3.5 at 11.2 eV."]}, "run_times": {"this_property": ["HSE06 single point with band energies (76 atoms, 8 k-points, bands at 4 k-points): 16 s on 32 vCPUs (AMD EPYC).", "r²SCAN+rVV10 single point with independent-particle optics (76 atoms, 24 k-points, 12-point k-mesh for the optics, 288 bands, k·p interpolation between the k-points): 1.8 min on 16 vCPUs (Intel Xeon).", "r²SCAN+rVV10 single point with independent-particle optics (76 atoms, 24 k-points, 1 k-point for the optics, 120 empty bands): 27 s on 16 vCPUs (AMD EPYC).", "Together these used 44 vCPU-minutes."]}}